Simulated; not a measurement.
{"material": "amorphous SiO₂/largely crystalline HfO₂ with an oxide layer of 75% Gd and 25% V", "family": "dipole layers between amorphous silica and largely crystalline hafnia", "design": {"dopant": "V", "codopant": "Gd", "share": 75}, "added_cations_1e14_per_cm2": {"Gd": 5.44, "V": 1.81}, "method": "Learned potentials made this structure. NEP89 quenched the two films, and PET-MAD relaxed them, and then, with every mass set to 25 u, melted the middle of the stack at 5000 K, held it at 3200 K for 4.5 ps, cooled it to 1400 K in 9 ps and then to 100 K, and relaxed it. r²SCAN in VASP at 420 eV (PAW, Γ point, dipole correction) then relaxed it for up to 12 steps, towards 0.12 eV/Å. Atoms tagged 0 stayed where the potentials put them, and those tagged 2 moved as one body. A threshold shift is the vacuum step of a blank, which is the same stack with a layer of HfO₂, less this stack's. The learned potential is poor for open 4f shells, so it melted Y in place of Gd, and only the DFT relaxation tells the two apart. There Gd is trivalent, with its 4f electrons held in the core, so their levels are left out of the gap. Our DFT code has no PAW file of Eu, Gd or Yb with 4f in the core, so VASP calculated these cells. The undoped ones are our DFT code's.", "check_against_measurements": "This method missed its check: for six elements, differences between mean shifts were 0.32 V off, where 0.25 was allowed and predicting no change gives 0.44. That supports a large change's direction, and not its size. The other quantities are unchecked. Measured with Gd alone, in other stacks: about −0.35 V from a cap of unknown dose, though +0.11 V without the gate's silicon overlayer (Caraveo-Frescas et al., Applied Physics Letters, 2012). No measured shift was compared for V.", "limits": "There is no silicon channel, gate metal or fixed charge, and the layer was put at the interface by hand. The potentials have no explicit long-range electrostatics. PET-MAD's energies favour large dipoles more than r²SCAN's do, so it probably exaggerates differences between layers. The slab's free faces can set its gap. The melt's height is fixed by an assumed volume for each oxide, which the added thickness mostly repeats.", "note": "This is one small glass. Its step scatters from glass to glass by 0.6 to 1.2 V, depending on the layer, so only the mean of many is a prediction. A state's shares are of its weight inside VASP's PAW spheres, and another division would give other shares.", "zero_of_the_shifts": "The blank only adds HfO₂ to HfO₂, which should shift nothing, yet its vacuum step lies 0.26 ± 0.05 V from that of the stack with no layer, for an unknown cause. So the zero of these shifts is unsure by about that much, and those from the blank were mostly more negative than the measured ones.", "threshold_shift_of_all_cells_V": {"mean": -0.349, "standard_error": 0.066, "cells": 128, "mean_from_the_stack_with_no_layer": -0.084}, "r2SCAN": {"vacuum_step_hafnia_less_silica_eV": -1.407, "slab_gap_eV": 1.736, "highest_filled_state_shares": {"Si": 0.0, "O": 0.88, "Hf": 0.04, "Gd": 0.08, "V": 0.0}, "lowest_empty_state_shares": {"Si": 0.01, "O": 0.18, "Hf": 0.01, "Gd": 0.0, "V": 0.79}, "threshold_shift_V": -0.526, "largest_force_left_eV_per_angstrom": 0.276, "dopants": {"Gd": {"effective_coordination_number": 5.01, "oxygen_bond_angstrom": 2.308, "share_of_its_oxygens_on_Si": 0.3, "share_of_its_oxygens_on_Hf": 0.65}, "V": {"effective_coordination_number": 3.33, "oxygen_bond_angstrom": 1.71, "share_of_its_oxygens_on_Si": 0.29, "share_of_its_oxygens_on_Hf": 0.71}}, "Si_O_Si_bridges": 41, "oxygens_on_one_Si": 14, "O_O_bonds": 0}, "structure_from_the_learned_potentials": {"cell_angstrom": [10.5, 10.5, 29.0], "elements": "Si O O O O Si Si O O O Si O Si O O Si Si O Si Si O O O O O O O Si O O Si O O O O O O O Si O Si Si O O Si O Si O O O O Si O O O O Si O O O Si O O Si O O Si O O Si Si Si O Hf Hf O O O O O O O O Hf O Hf O O O O O Hf O Hf O Hf O O O O O Hf Hf O O Hf Hf O O O O O Hf Hf O O O O Hf Hf O O O O Hf Hf O O O O Hf Hf O O Hf Hf O Hf Hf O O O Hf O Gd O O O V Gd O V O Gd O O O O O Gd O O Gd O Gd O", "tags": "0000010110110111001010101011001011000011011001010110110111100001101001002212221211111122212121211221211122121112221111221221121112222221122122111111111111111111111111", "positions_angstrom": [[2.89, 8.423, 5.664], [7.888, 6.806, 6.013], [8.286, 2.009, 6.991], [9.665, 8.575, 5.516], [4.387, 8.602, 5.089], [2.048, 3.687, 14.624], [6.776, 9.222, 8.546], [4.326, 4.027, 9.149], [2.412, 4.67, 10.796], [8.072, 8.752, 7.682], [7.528, 3.344, 16.255], [10.033, 3.602, 9.694], [1.938, 3.24, 6.732], [6.999, 0.033, 9.454], [8.336, 4.692, 15.904], [9.49, 5.129, 9.66], [1.843, 8.073, 8.206], [3.144, 2.26, 6.252], [8.829, 8.509, 12.333], [1.388, 6.0, 6.206], [5.892, 2.171, 10.35], [4.971, 0.527, 5.499], [1.734, 6.873, 12.086], [1.742, 9.541, 5.307], [8.344, 5.226, 10.789], [8.966, 5.626, 8.201], [0.086, 6.219, 10.151], [7.646, 5.802, 12.107], [0.643, 9.047, 7.664], [0.4, 2.81, 6.427], [10.048, 1.971, 10.004], [2.182, 4.626, 5.969], [3.45, 0.657, 12.58], [8.543, 1.668, 10.643], [7.006, 9.18, 5.254], [5.868, 2.868, 5.944], [1.496, 6.551, 7.738], [10.315, 5.756, 5.909], [0.819, 7.444, 10.872], [6.144, 8.066, 9.488], [8.16, 8.385, 6.088], [7.084, 1.04, 10.707], [7.519, 8.794, 11.438], [10.125, 0.452, 6.037], [8.85, 5.644, 6.577], [0.558, 1.443, 11.119], [0.329, 9.528, 6.127], [1.834, 8.163, 9.815], [4.987, 1.571, 8.003], [6.057, 3.408, 15.403], [3.277, 2.178, 10.451], [9.874, 1.693, 7.008], [6.271, 6.521, 11.651], [6.366, 0.751, 12.165], [2.157, 7.042, 5.229], [8.564, 6.962, 12.92], [6.05, 8.05, 11.115], [9.922, 7.071, 16.002], [10.261, 8.515, 11.516], [5.635, 9.435, 7.419], [4.702, 1.822, 6.41], [6.578, 3.609, 8.305], [3.113, 8.473, 7.282], [2.458, 5.423, 12.239], [8.062, 1.824, 15.921], [1.97, 3.516, 8.316], [2.863, 3.591, 9.687], [10.328, 1.296, 8.493], [8.047, 4.34, 6.113], [5.376, 2.83, 8.955], [7.188, 3.207, 6.835], [5.518, 9.542, 5.806], [3.514, 1.985, 22.083], [0.013, 0.515, 23.476], [8.755, 0.26, 17.273], [7.009, 1.985, 22.088], [5.259, 4.472, 23.853], [5.264, 6.913, 23.904], [1.643, 8.41, 20.353], [5.265, 9.722, 23.849], [1.682, 1.639, 18.49], [5.425, 2.557, 20.149], [4.209, 0.339, 19.295], [3.308, 8.92, 19.402], [7.817, 9.626, 15.947], [7.053, 7.279, 19.35], [0.01, 4.513, 21.896], [0.008, 7.236, 22.091], [0.019, 9.764, 21.892], [6.126, 8.724, 14.214], [1.766, 9.719, 23.847], [10.405, 9.235, 19.594], [3.511, 4.513, 21.898], [2.708, 5.262, 19.731], [0.012, 1.987, 22.09], [7.119, 4.202, 19.609], [8.338, 5.73, 18.956], [3.512, 7.234, 22.093], [8.76, 4.472, 23.852], [1.988, 9.297, 18.024], [7.016, 7.232, 22.085], [7.028, 10.374, 14.273], [5.345, 4.709, 13.891], [1.196, 4.077, 15.95], [1.766, 1.661, 23.9], [3.514, 0.515, 23.474], [1.025, 2.025, 16.595], [8.758, 6.917, 23.911], [5.662, 6.182, 15.105], [7.278, 0.271, 18.714], [1.551, 2.129, 14.431], [3.518, 9.759, 21.893], [7.012, 5.766, 23.48], [8.76, 3.102, 22.378], [8.758, 3.128, 20.285], [5.249, 0.854, 14.933], [1.972, 3.236, 20.275], [6.465, 7.404, 17.466], [7.011, 0.517, 23.479], [8.761, 8.352, 22.376], [5.482, 8.748, 20.154], [1.759, 4.469, 23.852], [8.766, 9.725, 23.844], [3.672, 3.774, 14.956], [3.616, 2.236, 18.736], [1.761, 8.35, 22.376], [8.713, 8.34, 20.254], [9.921, 0.641, 19.372], [10.08, 2.941, 17.74], [5.26, 1.665, 23.906], [5.261, 3.104, 22.378], [5.265, 8.35, 22.377], [1.756, 6.911, 23.906], [7.012, 9.762, 21.895], [0.007, 5.765, 23.481], [6.074, 0.38, 20.138], [9.672, 9.015, 17.805], [1.762, 3.103, 22.376], [3.509, 5.764, 23.483], [1.921, 9.271, 14.092], [8.76, 1.665, 23.905], [7.013, 4.51, 21.897], [0.095, 2.5, 19.613], [0.069, 0.38, 16.158], [3.871, 8.135, 13.801], [4.736, 8.617, 11.775], [3.872, 5.816, 12.923], [5.316, 1.916, 17.392], [4.717, 2.14, 15.881], [1.205, 0.478, 13.011], [1.655, 4.507, 13.295], [4.45, 1.678, 11.762], [4.634, 3.038, 12.642], [1.087, 8.612, 16.123], [7.178, 4.64, 13.095], [5.856, 5.761, 19.738], [3.131, 7.433, 15.85], [1.03, 5.459, 18.895], [7.12, 3.468, 17.819], [4.478, 6.277, 17.032], [3.541, 6.981, 18.938], [8.878, 9.717, 13.405], [7.677, 7.298, 15.598], [3.099, 1.899, 16.61], [10.061, 5.289, 17.235], [3.684, 4.277, 18.323]]}, "structure_after_r2SCAN": {"cell_angstrom": [10.5, 10.5, 29.0], "elements": "Si O O O O Si Si O O O Si O Si O O Si Si O Si Si O O O O O O O Si O O Si O O O O O O O Si O Si Si O O Si O Si O O O O Si O O O O Si O O O Si O O Si O O Si O O Si Si Si O Hf Hf O O O O O O O O Hf O Hf O O O O O Hf O Hf O Hf O O O O O Hf Hf O O Hf Hf O O O O O Hf Hf O O O O Hf Hf O O O O Hf Hf O O O O Hf Hf O O Hf Hf O Hf Hf O O O Hf O Gd O O O V Gd O V O Gd O O O O O Gd O O Gd O Gd O", "tags": "0000010110110111001010101011001011000011011001010110110111100001101001002212221211111122212121211221211122121112221111221221121112222221122122111111111111111111111111", "positions_angstrom": [[2.89, 8.423, 5.664], [7.888, 6.806, 6.013], [8.286, 2.009, 6.991], [9.665, 8.575, 5.516], [4.387, 8.602, 5.089], [2.003, 3.657, 14.572], [6.776, 9.222, 8.546], [4.314, 4.005, 9.213], [2.314, 4.561, 10.806], [8.072, 8.752, 7.682], [7.474, 3.109, 15.965], [10.045, 3.584, 9.683], [1.938, 3.24, 6.732], [6.976, 0.019, 9.462], [8.371, 4.361, 15.583], [9.506, 5.108, 9.64], [1.843, 8.073, 8.206], [3.144, 2.26, 6.252], [8.8, 8.454, 12.286], [1.388, 6.0, 6.206], [5.846, 2.141, 10.361], [4.971, 0.527, 5.499], [1.737, 6.849, 12.034], [1.742, 9.541, 5.307], [8.347, 5.226, 10.739], [8.966, 5.626, 8.201], [0.107, 6.19, 10.118], [7.624, 5.746, 12.055], [0.643, 9.047, 7.664], [0.4, 2.81, 6.427], [10.025, 1.953, 10.004], [2.182, 4.626, 5.969], [3.302, 0.518, 12.476], [8.493, 1.706, 10.588], [7.006, 9.18, 5.254], [5.868, 2.868, 5.944], [1.496, 6.551, 7.738], [10.315, 5.756, 5.909], [0.816, 7.424, 10.837], [6.163, 8.015, 9.433], [8.16, 8.385, 6.088], [7.055, 1.041, 10.705], [7.509, 8.736, 11.38], [10.125, 0.452, 6.037], [8.85, 5.644, 6.577], [0.474, 1.376, 11.144], [0.329, 9.528, 6.127], [1.828, 8.174, 9.809], [4.987, 1.571, 8.003], [5.976, 3.306, 15.217], [3.195, 2.078, 10.388], [9.874, 1.693, 7.008], [6.252, 6.481, 11.613], [6.39, 0.7, 12.163], [2.157, 7.042, 5.229], [8.523, 6.912, 12.887], [6.039, 8.002, 11.052], [9.824, 6.876, 15.892], [10.237, 8.467, 11.485], [5.635, 9.435, 7.419], [4.702, 1.822, 6.41], [6.578, 3.609, 8.305], [3.113, 8.473, 7.282], [2.402, 5.379, 12.199], [7.885, 1.57, 15.541], [1.97, 3.516, 8.316], [2.837, 3.533, 9.69], [10.328, 1.296, 8.493], [8.047, 4.34, 6.113], [5.377, 2.828, 8.966], [7.188, 3.207, 6.835], [5.518, 9.542, 5.806], [3.463, 1.664, 21.804], [-0.038, 0.194, 23.198], [8.799, 0.204, 17.114], [6.958, 1.664, 21.809], [5.207, 4.151, 23.574], [5.213, 6.592, 23.625], [1.574, 8.105, 20.098], [5.214, 9.401, 23.57], [1.576, 1.411, 18.211], [5.387, 2.272, 19.911], [4.171, 0.057, 19.032], [3.252, 8.629, 19.177], [7.792, 9.54, 15.86], [6.97, 6.985, 19.17], [-0.041, 4.192, 21.617], [-0.043, 6.915, 21.812], [-0.033, 9.443, 21.613], [6.125, 8.707, 14.124], [1.715, 9.398, 23.568], [10.372, 9.03, 19.374], [3.46, 4.192, 21.619], [2.627, 4.934, 19.53], [-0.04, 1.666, 21.811], [7.036, 3.901, 19.36], [8.248, 5.452, 18.775], [3.46, 6.913, 21.815], [8.708, 4.151, 23.573], [1.918, 9.113, 17.863], [6.964, 6.911, 21.806], [7.031, 10.393, 14.217], [5.306, 4.604, 13.712], [1.111, 3.895, 15.909], [1.714, 1.34, 23.621], [3.463, 0.194, 23.196], [0.972, 1.812, 16.33], [8.706, 6.596, 23.632], [5.605, 6.119, 14.871], [7.264, 0.101, 18.509], [1.565, 2.104, 14.257], [3.466, 9.438, 21.614], [6.961, 5.445, 23.201], [8.709, 2.781, 22.1], [8.694, 2.863, 20.019], [5.169, 0.753, 14.734], [1.989, 2.855, 20.046], [6.385, 7.167, 17.318], [6.959, 0.196, 23.2], [8.71, 8.031, 22.097], [5.412, 8.441, 19.91], [1.708, 4.148, 23.573], [8.714, 9.404, 23.565], [3.609, 3.819, 14.962], [3.514, 1.942, 18.518], [1.71, 8.029, 22.097], [8.682, 8.06, 19.976], [9.896, 0.435, 19.249], [9.84, 2.393, 17.429], [5.208, 1.344, 23.627], [5.209, 2.783, 22.099], [5.213, 8.029, 22.098], [1.704, 6.59, 23.627], [6.961, 9.441, 21.616], [-0.044, 5.444, 23.203], [6.025, 0.116, 19.887], [9.686, 8.967, 17.559], [1.711, 2.782, 22.097], [3.457, 5.443, 23.204], [1.914, 9.104, 13.968], [8.708, 1.344, 23.626], [6.961, 4.189, 21.618], [0.047, 2.308, 19.345], [0.025, 0.219, 15.724], [3.919, 8.025, 13.721], [4.716, 8.587, 11.674], [3.863, 5.721, 12.78], [5.263, 1.769, 17.21], [4.638, 2.029, 15.7], [0.946, 0.312, 13.073], [1.568, 4.592, 13.337], [4.322, 1.543, 11.71], [4.47, 2.909, 12.637], [1.04, 8.39, 15.928], [7.138, 4.527, 12.962], [5.766, 5.453, 19.485], [3.031, 7.17, 15.726], [0.9, 4.824, 18.728], [7.153, 3.224, 17.55], [4.408, 5.933, 16.822], [3.374, 6.666, 18.712], [8.898, 9.685, 13.331], [7.576, 7.308, 15.432], [3.034, 1.687, 16.407], [9.885, 5.042, 17.029], [3.637, 3.972, 18.155]]}, "run_times": ["melt and quench of 2 cells with the learned potential PET-MAD, 64 runs (166 atoms): 2,123 to 7,068 s each on 4 vCPUs (AMD EPYC, Intel Xeon).", "r²SCAN relaxation in VASP, 128 runs (166 atoms): 1,186 to 7,533 s each on 16 vCPUs (AMD EPYC, Intel Xeon).", "HSE06 single point in VASP, 4 runs (166 atoms): 1,596 to 2,105 s each on 16 vCPUs (AMD EPYC)."]}